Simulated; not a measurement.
{"formula": "LaZnGa2", "space_group": "Cmcm", "property": "plasma frequency and Fermi velocity", "method": {"name": "r²SCAN", "program": "The DFT code and BoltzTraP2 26.3.1", "known_error": "In our tests on 28 metals, its plasma frequencies missed the measured ones by 13% in the median and were mostly too high, most of all in the magnets Fe and FeSn, at 1.7 and 2.6 times the measured."}, "notes": ["BoltzTraP2 interpolated the bands from 1414 irreducible k-points. The sums over the Fermi surface are at 300 K, without spin–orbit coupling. The plasma frequency is Drude's, unscreened. All electrons are taken to have one mean free path λ, which isn't calculated. Correlations that make electrons heavier are left out."], "values": {"plasma_frequency_eV": 4.24, "rms_fermi_velocity_1e5_m_per_s": 6.19, "resistivity_times_mean_free_path_1e-16_ohm_m2": 18.2, "lowest_plasma_frequency_eV": 3.55, "highest_plasma_frequency_eV": 4.65, "resistivity_times_mean_free_path_along_best_axis_1e-16_ohm_m2": 14.3, "resistivity_times_mean_free_path_along_worst_axis_1e-16_ohm_m2": 24.5}, "structure": {"cell": {"a": 4.515, "b": 10.806, "c": 6.862}, "sites": [["La", "4c", 0, 0.1096, 0.25], ["Zn", "4c", 0, 0.8141, 0.25], ["Ga", "8f", 0, 0.3891, 0.0608]], "relaxed_in": "r²SCAN", "starting_structure": "a calculated one from the Alexandria database"}, "ground_state": {"method": "r²SCAN", "program": "dft", "energy_above_hull_meV_per_atom": 137, "magnetic_order": "none"}, "notes_on_the_results": {"notes": ["The plasma frequency is 4.65 eV along c, 4.44 along b and 3.55 along a, with a root mean square of 4.24. On their own k-mesh, these sums have 0.37 states per eV and atom at the Fermi level.", "The resistivity times λ is 14.3 × 10⁻¹⁶ Ω m² along c, 18.3 along b and 24.5 along a, with a harmonic mean of 18.2."]}, "run_times": {"this_property": ["r²SCAN single point with band energies (8 atoms, 300 k-points, bands at 90 k-points): 11 s on 4 vCPUs (AMD EPYC).", "r²SCAN single point with band energies, 6 runs (8 atoms, 300 k-points): from 6 s (bands at 228 k-points) to 34 s (bands at 1,414 k-points) on 16 vCPUs, summing to 91 s.", "BoltzTraP2, band interpolation and Boltzmann transport, 4 runs (8 atoms, 5 bands): from 7 s (228 irreducible k-points) to 18 s (1,414 irreducible k-points) on 4 vCPUs (AMD EPYC), summing to 41 s.", "Together these used 28 vCPU-minutes."]}}